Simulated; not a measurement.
{"formula": "Pu2TcPt3Si4", "space_group": "P-4m2", "property": "orbital make-up of the electronic states", "method": {"name": "r²SCAN, with Löwdin's projections of the states", "program": "our DFT code", "known_error": "In our tests on 61 crystals, our DFT code and VASP agreed within 0.05 eV on a centre and 1 point on a share nine times in ten, but another choice of orbitals often changes a share by 10 to 60% of itself, and typically moves a centre by 0.1 eV, or by 0.3 for an early metal's d and 0.7 for a metal's p."}, "notes": ["Our DFT code projects the states on free atoms' orbitals, made orthogonal by Löwdin's method, and our own script averages over energy, so counts and shares are approximate.", "A shell's centre is the mean energy of the middle 80% of its filled states, over all its element's atoms, and its marks are the means around their 10% and 90% points. Its count includes its share of the bonds, so a formally empty shell has one too.", "Energies are from the Fermi level, and states are counted down to −12 eV, or −17 for Pu 6d and Si 3p. A shell may have gaps between its marks, so its centre is a mean and needn't be a level. Weight in a distant band can pull a mark far out, and the centre too.", "In reality the 5f states of Pu are much changed by spin–orbit coupling and by correlation, which are left out, so their figures are only a rough guide.", "Densities of states are of both spins, and are converged to about 5%, except beside narrow peaks and in dips. Those at the Fermi level are averaged over about 0.1 eV, so beside a steep edge they take in its tail.", "The rest of the states lies in shells that aren't named, such as most elements' outer s, or in no orbital, as between the atoms. Most metals' empty p shells aren't projected on, so their neighbours' counts and shares take in part of that weight.", "The d shell of Pu is wide enough to take in part of the neighbours' states, so its weight in the filled states and at the Fermi level can be too high.", "These states are calculated without spin–orbit coupling, which would split Pt 5d.", "The remaining notes are on the crystal's structure and ground state.", "A partly filled 5f shell has several states in r²SCAN, and a calculation can end in one that is up to 0.1 eV per atom above the lowest, with another gap and another ranking of the magnetic orders. In our tests, r²SCAN's volumes for metals with moments on plutonium ran from 6% too small to 10% too large.", "The ground state's moments on plutonium are the spins alone, without the orbital moments that spin–orbit coupling brings. The real moments on plutonium, and their order, may be quite different, and in many such metals they vanish.", "DFT can miss strong correlation in the 5f bands of plutonium, so the real states at the Fermi level may be quite different.", "r²SCAN can give a metal moments that are too large, or that the real one lacks, and can choose the wrong order."], "caution": "The crystal's structure or ground state is in some doubt; see the notes after the results.", "values": {"filled_shells": {"Pu 6d": {"electrons_per_atom": 2.5, "centre_eV": -3.6, "lower_mark_eV": -9.3, "upper_mark_eV": -0.5}, "Pu 5f": {"electrons_per_atom": 5.3, "centre_eV": -1.19, "lower_mark_eV": -2.2, "upper_mark_eV": -0.3}, "Tc 4d": {"electrons_per_atom": 6.4, "centre_eV": -2.1, "lower_mark_eV": -5.1, "upper_mark_eV": -0.6}, "Pt 5d": {"electrons_per_atom": 8.9, "centre_eV": -4.59, "lower_mark_eV": -6.6, "upper_mark_eV": -2.3}, "Si 3p": {"electrons_per_atom": 2.7, "centre_eV": -3.99, "lower_mark_eV": -7.1, "upper_mark_eV": -0.9}}, "states_at_the_fermi_level_per_eV_per_atom": 0.51, "mean_states_per_eV_per_atom_in_ranges_from_the_fermi_level": {"−1.5 to 0 eV": 0.99, "−0.3 to 0 eV": 0.71, "0 to 0.3 eV": 0.57, "0 to 1.5 eV": 0.58}, "shares_at_the_fermi_level_percent": {"Pu 5f": 44, "Pu 6d": 16, "Si 3p": 14, "Tc 4d": 11, "Pt 5d": 7, "the rest": 7}, "states_at_the_fermi_level_per_eV_per_atom_of_its_element": {"Pu 6d": 0.41, "Pu 5f": 1.12, "Tc 4d": 0.56, "Pt 5d": 0.12, "Si 3p": 0.18}}, "structure": {"cell": {"a": 4.216, "c": 9.764}, "sites": [["Pu", "2g", 0, 0.5, 0.2523], ["Tc", "1a", 0, 0, 0], ["Pt", "1b", 0.5, 0.5, 0], ["Pt", "2g", 0, 0.5, 0.6226], ["Si", "1c", 0.5, 0.5, 0.5], ["Si", "1d", 0, 0, 0.5], ["Si", "2g", 0, 0.5, 0.8728]], "relaxed_in": "r²SCAN", "starting_structure": "a calculated one from the Alexandria database"}, "ground_state": {"method": "r²SCAN", "program": "our DFT code", "energy_above_hull_meV_per_atom": 0, "magnetic_order": "antiferromagnetic"}, "notes_on_the_results": {"notes": ["Within 1.5 eV of the Fermi level the density of states, per eV and atom and averaged over about 0.1 eV, is highest (1.41) at +0.35 eV. It stays above half of that from +0.23 to +0.53 eV. Within 1.5 eV of the Fermi level it is lowest (0.36) at +1.10 eV.", "The remaining notes are on the crystal's structure and ground state.", "Spin–orbit coupling takes the ground state's density of states at the Fermi level from 0.51 to 0.74 per eV per atom. So large a change may come from a sharp peak, and is then unreliable."]}, "run_times": {"this_property": ["Our DFT code, r²SCAN single point with density of states (40 atoms, 100 k-points, 448-point k-mesh for the density of states, spin-polarised): 4.6 min on 16 vCPUs (AMD EPYC)."]}}